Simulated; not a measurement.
{"formula": "SiS", "space_group": "Cmc2_1", "property": "band gap under pressure", "method": {"name": "r²SCAN+rVV10, from cells of slightly less and more volume with the shape and atoms relaxed, at 0 K", "program": "dft", "known_error": "In our tests of r²SCAN on nine mostly stiff crystals without moments, the gap's dE/d ln V was on average 1.0 eV from the measured one and its dE/dP 7 meV per GPa, though a soft crystal's error per GPa can be many times that."}, "notes": ["Its molecules, chains or layers are only weakly bound to one another, so the modulus, and any slope per GPa, is rough."], "caution": "The crystal's structure or ground state is in some doubt; see the notes after the results.", "values": {"gap_slope_with_pressure_meV_per_GPa": 50.9, "gap_slope_with_log_volume_eV": -1.14, "least_direct_gap_slope_with_log_volume_eV": -3.05, "hydrostatic_bulk_modulus_GPa": 22.3}, "structure": {"cell": {"a": 3.315, "b": 13.579, "c": 3.934}, "sites": [["Si", "4a", 0, 0.0483, 0], ["S", "4a", 0, 0.3506, 0.4758]], "relaxed_in": "r²SCAN+rVV10", "starting_structure": "a calculated one from the Alexandria database"}, "ground_state": {"method": "r²SCAN+rVV10", "program": "dft", "energy_above_hull_meV_per_atom": 76, "band_gap_eV": 0.32, "magnetic_order": "none"}, "notes_on_the_results": {"notes": ["With 1% less and more volume (steps of 0.01 in ln V), and the shape and atoms relaxed, the pressure changes by +0.24 and −0.21 GPa, which is a bulk modulus of 22.3 GPa. Each 1% of volume changes a by 0.05%, b by 0.79% and c by 0.16%.", "The r²SCAN+rVV10 gap changes by +12 meV when squeezed and by −11 meV when stretched, so dE/d ln V is −1.14 eV and dE/dP is 50.9 meV per GPa.", "The least direct gap changes by +32 meV when squeezed and by −29 meV when stretched, so its dE/d ln V is −3.05 eV and its dE/dP is 136.5 meV per GPa.", "The remaining notes are on the crystal's structure and ground state.", "In r²SCAN+rVV10, a gap as narrow as this crystal's is often half the real one, or less."]}, "run_times": {"this_property": ["r²SCAN+rVV10 relaxation in a fixed cell, 6 runs (4 atoms, 450 k-points): from 9 s (1 step) to 21 s (5 steps) on 4 vCPUs (AMD EPYC), summing to 85 s.", "r²SCAN+rVV10 single point with band energies, 3 runs (4 atoms, 280 k-points, bands at 73 k-points): 9 to 10 s each on 4 vCPUs (AMD EPYC), summing to 28 s.", "Together these used 7.5 vCPU-minutes."]}}